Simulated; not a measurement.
{"formula": "TlSr2NbO6", "space_group": "P2_1/c", "property": "lattice thermal conductivity", "of": {"temperature_K": 600}, "method": {"name": "the phonons' Boltzmann equation with three-phonon, four-phonon and isotope scattering, and wave-like tunnelling between branches, on forces from r²SCAN", "program": "The DFT code, phono3py 4.13 and FourPhonon 1.3, with our own scripts for the force constants", "known_error": "In our tests near 300 K, some in PBEsol, crystals that were too anharmonic for this method or had imaginary modes came out at 0.3 to 4 times the measured value."}, "notes": ["The crystal is taken as perfectly ordered, and any mixing of its elements on one kind of site, as in a solid solution, would usually lower the conductivity, and greatly if their masses differ widely.", "Wavevectors q are in the reciprocal axes of the conventional cell.", "The vibrations are calculated without spin–orbit coupling, which can shift them with such heavy atoms.", "The remaining notes are on the crystal's structure and ground state.", "The gap in r²SCAN is typically 20 to 30% too narrow, by our tests."], "caution": "Some of these results are doubtful; see the notes after them.", "structure": {"cell": {"a": 5.784, "b": 5.892, "c": 10.04, "beta": 125.1}, "sites": [["Tl", "2a", 0, 0, 0], ["Sr", "4e", 0.2585, 0.0424, 0.749], ["Nb", "2d", 0.5, 0, 0.5], ["O", "4e", 0.1815, 0.0275, 0.2661], ["O", "4e", 0.265, 0.6928, 0.0414], ["O", "4e", 0.3581, 0.2251, 0.0479]], "relaxed_in": "r²SCAN", "starting_structure": "a calculated one from the Alexandria database"}, "values": {"conductivity_W_per_m_K": null}, "ground_state": {"method": "r²SCAN", "program": "dft", "energy_above_hull_meV_per_atom": 0, "magnetic_order": "none"}, "notes_on_the_results": {"notes": ["The conductivity isn't settled, since at 600 K the calculated widths of its phonons are on average 9.5% of their frequencies, and we trust this perturbation theory only up to 8%. The fitted force constants give no imaginary phonon.", "The solution itself came to 1.71 W/(m K), as a mean over directions. That and the figures below may be far off, and count as no values. In our tests, crystals that were too anharmonic mostly came out at 0.4 to 0.9 times their measured conductivities, but CuI at 4 times. The force constants were fitted to the forces in 70 randomly displaced supercells, with Born charges found by perturbation theory with r²SCAN.", "By direction, the solution came to 1.73 W/(m K) along a, 1.60 along b and 1.73 along c, and its principal values are 1.60, 1.71 and 1.80. The lowest lies along b.", "The heat capacity is 2.81 MJ/(m³ K). In displacements as large as classical thermal motion's, the cubic forces are 23% of the harmonic ones. The strongest bonds set that figure, which says little of a loosely held atom. Over all the modes, most of which carry little heat, the phonons' widths are on average 9.5% of their frequencies. Four-phonon collisions make 16% of the scattering of those that carry the heat.", "Half of the heat is carried by phonons below 49 cm⁻¹, and nine tenths below 264, in a spectrum that reaches 750 and whose widest gap runs from 690 to 739. Half is carried by free paths of over 11 nm, in modes that hold 0.42% of the heat capacity. Half is carried by phonons that are faster than 2.6 km/s, and half by those that live longer than 3.3 ps. These medians follow whichever modes still carry the heat, so more scattering can raise them.", "By frequency, in steps of 50 cm⁻¹ from zero, the shares of the heat are 51, 25, 11, 2, 1, 1, 3, 1 and 1%, with 4% above 450. By branch, counted from the lowest at each wavevector, the first 6 carry 21, 22, 26, 2, 2 and 1%, and the other 54 together 27%.", "These are the 8 modes with the largest shares of the heat on this mesh of 315 wavevectors, each with its number of equivalent wavevectors, its frequency, speed and lifetime, and their joint share: branch 3 at q = (1/9, 0, −1/5), ×2, 41 cm⁻¹, 5.5 km/s, 9.9 ps, 4.7%; branch 3 at q = (1/9, 0, 0), ×2, 44 cm⁻¹, 5.4 km/s, 8.7 ps, 4.2%; branch 3 at q = (0, 0, 1/5), ×2, 45 cm⁻¹, 5.4 km/s, 7.4 ps, 3.7%; branch 3 at q = (0, 1/7, 1/5), ×4, 65 cm⁻¹, 5.3 km/s, 3.7 ps, 3.1%; branch 3 at q = (0, 1/7, 0), ×2, 44 cm⁻¹, 5.2 km/s, 5.7 ps, 3.0%; branch 2 at q = (0, 1/7, 0), ×2, 26 cm⁻¹, 3.1 km/s, 13 ps, 2.5%; branch 2 at q = (1/9, 0, −1/5), ×2, 22 cm⁻¹, 3.0 km/s, 17 ps, 2.5%; branch 3 at q = (1/9, 1/7, −1/5), ×4, 60 cm⁻¹, 5.0 km/s, 3.1 ps, 2.4%. The modes nearest Γ also stand for the longer waves that the mesh misses, so their shares, and those of the lowest frequencies, depend on the mesh. The four-phonon rates are sampled at random, so the lifetime and share of a mode that is scattered mostly that way can be far off.", "It would be 12% higher without four-phonon scattering, the same with one isotope of each element, and the same by relaxation times, which treat every collision as resisting the flow. Tunnelling between modes gives 42% of it, or 0.72 W/(m K), which is left out of the shares of the heat above. Our own correction for the longest sound waves, which phono3py's mesh samples poorly, gives 11% of the conductivity. In grains of 100 nm, whose walls scatter every phonon, it is 1.55 W/(m K), or 91% as much. That includes 0.72 W/(m K) of tunnelling, which was calculated again with the walls' scattering added to the modes' widths. Of the heat in those grains, tunnelling aside, half is carried below 60 cm⁻¹ and nine tenths below 316, and the lowest three branches carry 63%. With tunnelling, the conductivity within such a grain is 1.56 W/(m K) along a, 1.49 along b and 1.55 along c. Tunnelling isn't calculated again for the mean values without four-phonon scattering and with one isotope of each element, but is held at 0.72 W/(m K).", "By the fitted force constants, the lowest optical mode at Γ is 77 cm⁻¹, with 53% of its kinetic energy on Tl, 24% on Sr, 12% on Nb and 12% on O; and the lowest mode of the waves that double the cell, at q = (0, 0, 1/2), is 55 cm⁻¹, moving the atoms mostly along a, with 45% of its kinetic energy on Tl, 28% on Sr, 14% on Nb and 13% on O. A mode can be low because its atoms are heavy, so these shares needn't show which atom is held most loosely.", "At 600 K its phonons are strongly damped. Heat then also shifts their frequencies, which is left out, and can change the value by a third or more.", "A separate calculation of its harmonic spectrum, by frozen waves, found no imaginary mode at its own wavevectors."]}, "run_times": {"this_property": ["Drawing of randomly displaced supercells: 2 s on 4 vCPUs (AMD EPYC).", "r²SCAN single point, 70 runs: from 6 s (60 atoms, 6 k-points) to 87 s (100 atoms, 6 k-points) on 16 vCPUs (Intel Xeon), summing to 22 min.", "r²SCAN single point, 4 runs: from 15 s (80 atoms, 2 k-points) to 34 s (60 atoms, 4 k-points) on 4 vCPUs (Intel Xeon), summing to 92 s.", "r²SCAN DFPT permittivity and Born charges with their ground state (20 atoms, 60 k-points, further k-points of its own for the field's response): 26 s on 16 vCPUs (Intel Xeon).", "phono3py and FourPhonon, phonon Boltzmann transport with three-phonon scattering and randomly sampled four-phonon processes, after a fit of force constants to given forces (20 atoms, 315 three-phonon q-points): 4.4 min on 16 vCPUs (AMD EPYC).", "Together these used 7.2 vCPU-hours."]}}